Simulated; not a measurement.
{"formula": "FeAl2S4", "space_group": "I-4", "property": "magnetic ground state among collinear orders", "method": {"name": "r²SCAN", "program": "dft", "known_error": "On insulators without a U in our tests, it told rightly whether a magnet has a net moment or is an antiferromagnet in 124 of 135, missed measured ordered moments by 0.4 μB on average, and gave an order to 9 of 22 that really have none. Its competing phases and elements may have used any of our builds. Put on one zero, their energies agreed within 0.13 meV per atom in nine of ten, but about one magnetic run in fifty ended in another state."}, "notes": ["The moments are spins alone, and a site's is that within a sphere whose radius is about 0.4 of its atom's shortest bond."], "caution": "Some of these results are doubtful; see the notes after them.", "structure": {"cell": {"a": 5.392, "c": 10.174}, "sites": [["Fe", "2a", 0, 0, 0], ["Al", "2b", 0, 0, 0.5], ["Al", "2c", 0, 0.5, 0.25], ["S", "8g", 0.2403, 0.2463, 0.3724]], "relaxed_in": "r²SCAN", "starting_structure": "a calculated one from the Alexandria database"}, "values": {"magnetic_order": "antiferromagnetic", "kind_of_order_is_decided_in_this_method": true, "net_moment_μB_per_formula_unit": 0.0, "site_moments_μB": {"Fe": [3.32, -3.32], "S": [0.04, -0.04]}, "list_of_orders": [{"order": "the ground state's order (spins opposed in half of the Fe–Fe pairs at 5.39 Å and half at 6.36 Å)", "energy_meV_per_magnetic_atom": -1.9}, {"order": "spins opposed in all of the Fe–Fe pairs at 5.39 Å and half at 6.36 Å", "energy_meV_per_magnetic_atom": -0.9}, {"order": "parallel spins", "energy_meV_per_magnetic_atom": 0}, {"order": "spins opposed in none of the Fe–Fe pairs at 5.39 Å and all at 6.36 Å", "energy_meV_per_magnetic_atom": 1.7}]}, "ground_state": {"method": "r²SCAN", "program": "dft", "energy_above_hull_meV_per_atom": 0}, "notes_on_the_results": {"notes": ["By their coarse meshes of k-points, the list's energies can be several meV off.", "Spins are opposed in half of the Fe–Fe pairs at 5.39 Å and in half at 6.36 Å. The spins form alternating (101) layers, 4.8 Å apart.", "This is the lowest state found from five collinear starts. The list's distances and energies, per Fe, are from rougher runs with fewer k-points, on the structure relaxed from parallel spins. With the full k-points, and relaxed only where that promised a gain, this state lies 2.0 meV per Fe below parallel spins. Relaxing this order promised next to no gain, so its structure is the one to which the parallel start relaxed. The list leaves out the state without moments, which lies at +2736.", "Without a U, the gap in r²SCAN of a compound with moments on an open d shell can be several times too narrow."]}}